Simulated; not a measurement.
{"formula": "K5UO6", "space_group": "C2/m", "property": "magnetic ground state among collinear orders", "method": {"name": "r²SCAN", "program": "dft", "known_error": "On insulators without a U in our tests, it told rightly whether a magnet has a net moment or is an antiferromagnet in 124 of 135, missed measured ordered moments by 0.4 μB on average, and gave an order to 9 of 22 that really have none. Its competing phases and elements may have used any of our builds. Put on one zero, their energies agreed within 0.13 meV per atom in nine of ten, but about one magnetic run in fifty ended in another state."}, "notes": ["The moments are spins alone, and a site's is that within a sphere whose radius is about 0.4 of its atom's shortest bond.", "A label such as O1 counts that element's sites, in the structure's order.", "The values leave out spin–orbit coupling.", "By the formula's charges, its anions' p bands have holes, which r²SCAN tends to spread too far. A real crystal would probably trap those, on single anions or between two, and so have a wider gap."], "caution": "Some of these results are doubtful; see the notes after them.", "values": {"magnetic_order": "antiferromagnetic", "kind_of_order_is_decided_in_this_method": false, "net_moment_μB_per_formula_unit": 0.0, "site_moments_μB": {"U": [0.06, -0.06], "O1": [0.14, -0.14], "O2": [0.13, -0.13]}, "list_of_orders": [{"order": "the ground state's order (spins opposed in all of the O1–O1 pairs at 3.78 Å and all of the O2–O2 pairs at 4.00 Å)", "energy_meV_per_magnetic_atom": -0.1}, {"order": "spins opposed in none of the O1–O1 pairs at 3.78 Å and half of the O2–O2 pairs at 4.00 Å", "energy_meV_per_magnetic_atom": -0.1}, {"order": "spins opposed in all of the O1–O1 pairs at 3.78 Å and half of the O2–O2 pairs at 4.00 Å", "energy_meV_per_magnetic_atom": -0.1}, {"order": "parallel spins", "energy_meV_per_magnetic_atom": 0}]}, "structure": {"cell": {"a": 6.481, "b": 11.09, "c": 6.465, "beta": 110.1}, "sites": [["K", "2a", 0, 0, 0], ["K", "4g", 0, 0.329, 0], ["K", "4h", 0, 0.1659, 0.5], ["U", "2d", 0, 0.5, 0.5], ["O", "4i", 0.3151, 0, 0.7018], ["O", "8j", 0.1972, 0.3703, 0.7066]], "relaxed_in": "r²SCAN", "starting_structure": "a calculated one from the Alexandria database"}, "ground_state": {"method": "r²SCAN", "program": "dft", "energy_above_hull_meV_per_atom": 40}, "notes_on_the_results": {"notes": ["By their coarse meshes of k-points, the list's energies can be several meV off.", "The magnetic order is undecided, since the lowest states are too close to rank with confidence. One of them has a net moment of 1.0 μB per formula unit, and the values are for another. Spins are parallel out to 3.00 Å, and opposed in all of the O1–O1 pairs at 3.78 Å and in all of the O2–O2 pairs at 4.00 Å. Each spin is spread over several atoms or lies between them. The spin density's absolute value adds up to 1.22 μB per formula unit, and the moments within atomic spheres, without their signs, to 0.88. The state that counts as parallel spins has a net moment of 1.00 μB per formula unit.", "This is the lowest state found from 12 collinear starts. The list's distances and energies, per O, are from rougher runs with fewer k-points, on the structure relaxed from parallel spins. With the full k-points, and relaxed only where that promised a gain, this state lies 0.1 meV per O below parallel spins. Relaxing this order promised next to no gain, so its structure is the one to which the parallel start relaxed. In the rougher runs, an opposed order at −0.1 meV per O has a gap in r²SCAN that is 0.10 eV wider than parallel spins'. The list leaves out the starts that lost their opposed spins, or that were compared only on other k-points, and some higher states. On the structure relaxed from parallel spins, this order lies 0.1 meV per O below them with the full k-points, and 0.1 below them with a finer mesh."]}}